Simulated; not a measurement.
{"formula": "BiNiRhO6", "space_group": "P4_2nm", "property": "band gap and magnetic moments under pressure", "method": {"name": "r²SCAN+U (U = 2.4 eV on Ni), from cells of slightly less and more volume with the shape and atoms relaxed, at 0 K", "program": "dft", "known_error": "In our tests of r²SCAN on nine mostly stiff crystals without moments, the gap's dE/d ln V was on average 1.0 eV from the measured one and its dE/dP 7 meV per GPa, though a soft crystal's error per GPa can be many times that, and those tests say nothing of a magnet's slopes."}, "notes": ["The slopes leave out spin–orbit coupling, which can change them.", "The remaining notes are on the crystal's structure and ground state.", "The magnetic orders were compared without spin–orbit coupling, which is strong on Rh, and can change which is lowest.", "r²SCAN+U can choose the wrong magnetic order, or give one to a crystal that really has none."], "caution": "The crystal's structure or ground state is in some doubt; see the notes after the results.", "values": {"gap_slope_with_pressure_meV_per_GPa": -19.3, "gap_slope_with_log_volume_eV": 3.29, "least_direct_gap_slope_with_log_volume_eV": 1.24, "log_moment_slope_with_log_volume": 0.57, "hydrostatic_bulk_modulus_GPa": 171}, "structure": {"cell": {"a": 4.659, "c": 9.504}, "sites": [["Bi", "2a", 0, 0, 0], ["Ni", "2a", 0, 0, 0.3312], ["Rh", "2a", 0, 0, 0.6675], ["O", "4c", 0.1818, 0.1818, 0.5024], ["O", "4c", 0.1952, 0.1952, 0.8199], ["O", "4c", 0.207, 0.207, 0.1712]], "relaxed_in": "r²SCAN+U (U = 2.4 eV on Ni)", "starting_structure": "a calculated one from the Alexandria database"}, "ground_state": {"method": "r²SCAN+U", "program": "dft", "energy_above_hull_meV_per_atom": 55, "band_gap_eV": 0.38, "band_gap_with_spin_orbit_eV": 0.37, "magnetic_order": "antiferromagnetic"}, "notes_on_the_results": {"notes": ["With 1% less and more volume (steps of 0.01 in ln V), and the shape and atoms relaxed, in the same magnetic order, the pressure changes by +1.75 and −1.66 GPa, which is a bulk modulus of 171 GPa. Each 1% of volume changes a by 0.42% and c by 0.16%.", "The r²SCAN+U gap changes by −33 meV when squeezed and by +32 meV when stretched, so dE/d ln V is 3.29 eV and dE/dP is −19.3 meV per GPa.", "The least direct gap changes by −12 meV when squeezed and by +12 meV when stretched, so its dE/d ln V is 1.24 eV and its dE/dP is −7.3 meV per GPa.", "The integral of the spin density's size, which is 0.40 μB per atom, changes by −0.58% when squeezed and by +0.57% when stretched, so d ln m/d ln V is 0.57.", "The remaining notes are on the crystal's structure and ground state.", "The ground state's band edges weren't searched for again with spin–orbit coupling, so its gap with that may be too wide.", "The crystal has moments on Rh, which has no U, and in our tests on such compounds the gap in r²SCAN+U was typically a third of HSE06's."]}, "run_times": {"this_property": ["r²SCAN+U relaxation in a fixed cell, 5 runs (36 atoms, 100 k-points, spin-polarised): from 33 s (1 step) to 81 s (5 steps) on 16 vCPUs, summing to 5.1 min.", "r²SCAN+U single point with band energies, 3 runs (36 atoms, 100 k-points, bands at 35 k-points, spin-polarised): 54 to 71 s each on 16 vCPUs (AMD EPYC), summing to 3.0 min.", "Together these used 2.2 vCPU-hours."]}}